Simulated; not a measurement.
{"formula": "Rb3Sb", "space_group": "P6_3/mmc", "property": "point defect", "of": {"defect": "interstitial Rb"}, "method": {"name": "r²SCAN+rVV10 supercell at one k-point, searched from several starting structures in PBEsol, corrected for its size, and set against HSE06's band edges", "program": "VASP 6.6.1, with our DFT code for the band edges and the permittivity, and pydefect 0.10.1 for the correction"}, "notes": ["Charges from +1 to −1 were calculated, in a supercell of 48 atoms whose images lie 10.9 Å apart. There, at one mean-value k-point, away from Γ, VASP relaxed eight defect structures with PBEsol, and then, with r²SCAN+rVV10, the best at each charge that the defect held. A relaxation stops, often at its first step in the second functional, once it is predicted to gain under 4 meV more in the first or 8 meV in the second, and that gain is counted. One that runs out of steps may have up to 50 meV left. The size correction (after Kumagai and Oba) uses a static permittivity of 9.8 to 15.9 by axis.", "Only its likeliest places were calculated, so a lower one may have been missed. Only the nearest neighbours are listed, so longer bonds may be left out."], "caution": "Some of these results are doubtful; see the notes after them.", "values": {"host_band_gap_eV": 0.65, "stable_charges": [1, 0], "transition_levels": [{"charges": "+1/0", "above_valence_band_eV": 0.63, "below_conduction_band_eV": 0.02, "kind": "shallow donor"}], "formation_energy_with_fermi_level_at_valence_band_top_eV": {"+1": -0.73, "0": -0.1}, "formation_energy_with_fermi_level_in_mid_gap_eV": -0.41, "growth_for_these_energies": {"favours_the_defect": "most", "chemical_potentials_from_elements_at_0_K_eV": {"Rb": 0.0}, "in_equilibrium_with": ["elemental Rb"]}, "opposite_growth": {"chemical_potentials_from_elements_at_0_K_eV": {"Rb": -0.41}, "in_equilibrium_with": ["solid Rb₂Sb (structure by analogy)"], "adds_to_formation_energy_eV": 0.41}}, "structure": {"cell": {"a": 6.306, "c": 11.124}, "sites": [["Rb", "2b", 0, 0, 0.25], ["Rb", "4f", "1/3", "2/3", 0.5837], ["Sb", "2c", "1/3", "2/3", 0.25]], "relaxed_in": "r²SCAN+rVV10", "starting_structure": "a calculated one from the Materials Project"}, "ground_state": {"method": "r²SCAN+rVV10", "program": "our DFT code", "energy_above_hull_meV_per_atom": 0, "magnetic_order": "none"}, "notes_on_the_results": {"notes": ["Aligned by the mean electrostatic potential, HSE06's valence-band top lies 0.20 eV below r²SCAN+rVV10's, and its conduction-band bottom 0.05 eV above r²SCAN+rVV10's, whose gap is 0.40 eV with the supercell's settings. These values leave out spin–orbit coupling, which narrows the ground state's gap by 0.03 eV. Unless it is said below, a deep level stays put while those edges move, so its depth changes by that edge's shift.", "The level (+1/0) is shallow: no deeper state of its electron was found by a search that began in PBEsol, and a hydrogen-like model with a calculated band mass of 0.17 free-electron masses binds it by roughly 0.017 eV.", "At a charge of +1, it has 8 Rb at 3.71 to 4.04 Å and 4 Sb at 4.12 to 4.49 Å, and 2 Rb atoms have moved 1.1 Å away from it.", "At a charge of +1 at least one starting structure didn't settle, or rearranged the whole cell, and is left out.", "Another form of this crystal is 3 meV per atom lower, so this one may be unstable to a distortion that this supercell can't hold.", "The remaining notes are on the crystal's structure and ground state.", "In r²SCAN+rVV10, a gap as narrow as this crystal's is often half the real one, or less."], "on_the_method": {"known_error": "This sort of defect wasn't checked systematically, but donors' levels deeper than 0.1 eV were 0.4 eV from measured ones on average, and anion vacancies' 0.6 eV; formation energies were 0.5 eV off for Schottky and Frenkel pairs, nearly all in halides, and a like calculation of neutral oxygen vacancies was 0.8 eV off."}}, "run_times": {"this_property": ["Our DFT code, r²SCAN single point, 2 runs (8 atoms): 7 s (32 k-points) and 16 s (144 k-points) on 4 vCPUs (AMD EPYC).", "Our DFT code, r²SCAN single point with band energies, 2 runs (8 atoms, 75 k-points): 15 s (bands at 39 k-points) and 23 s (bands at 56 k-points) on 4 vCPUs (AMD EPYC).", "Our DFT code, HSE06 single point with band energies (8 atoms, 75 k-points, bands at 3 k-points): 1.8 min on 16 vCPUs (AMD EPYC).", "Our DFT code, r²SCAN single point with band energies (8 atoms, 75 k-points, bands at 4 k-points): 8 s on 4 vCPUs (AMD EPYC).", "Our DFT code, r²SCAN DFPT Γ-point phonons, permittivity and Born charges with their ground state (8 atoms, 144 k-points, further k-points of its own for the field's response): 70 s on 16 vCPUs (AMD EPYC).", "Our DFT code, r²SCAN DFPT Γ-point phonons with their ground state (8 atoms, 600 k-points): 84 s on 16 vCPUs (AMD EPYC).", "pydefect, finite-size charge corrections, 8 runs: 2 s each on 4 vCPUs (Intel Xeon), summing to 16 s.", "Its runs, timed or not, include those on the perfect crystal, and any on an element, but not those behind its hull of competing phases."]}}